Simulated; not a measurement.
{"formula": "Mg3Ni3PtO8", "space_group": "R-3m", "property": "infrared spectrum", "method": {"name": "r²SCAN+U (U = 2.4 eV on Ni), from the harmonic vibrations at Γ and the Born charges, with those charges from Berry phases, and with the electronic permittivity in HSE06", "program": "dft", "known_error": "In our tests of r²SCAN on 200 measured infrared and Raman lines of 41 crystals, half of the frequencies were within 1.6% and nine in ten within 7%, soft ones worst, but no intensity was compared with a measurement; none of those tests was on a magnet."}, "notes": ["In our tests HSE06's electronic permittivity was 5% below the measured one in MnO, and 7 to 25% below PBEsol+U's in four oxides.", "By symmetry, the optical modes are 3A1g + 4Eg, seen in Raman spectra alone; 7A2u + 10Eu, seen in infrared spectra alone; and 3A1u + A2g, seen in neither.", "Only a few kinds of bond are examined in naming a mode's motion, so it may also stretch others.", "The lines are at their harmonic, transverse frequencies. Stability away from Γ wasn't calculated. Intensities are areas, averaged over directions and for a mole of the formula as it's written. A relative one has the largest as 100, and is null where symmetry forbids the line. Brackets give the direction of the field that is absorbed. Only the main shares of the kinetic energy are given.", "The values leave out spin–orbit coupling.", "The remaining notes are on the crystal's structure and ground state.", "In our tests on oxides of divalent Mn or Ni, the gap in r²SCAN with a U was mostly too narrow, by up to 1.8 eV.", "r²SCAN+U can choose the wrong magnetic order, or give one to a crystal that really has none."], "structure": {"cell": {"a": 5.987, "c": 14.531}, "sites": [["Mg", "9d", 0.5, 0, 0.5], ["Ni", "9e", 0.5, 0, 0], ["Pt", "3a", 0, 0, 0], ["O", "6c", 0, 0, 0.2484], ["O", "18h", 0.1593, 0.8407, 0.0795]], "relaxed_in": "r²SCAN+U (U = 2.4 eV on Ni)", "starting_structure": "a calculated one from the Alexandria database"}, "values": {"infrared_active_lines": 17, "strongest_line_cm-1": 405, "its_intensity_km_per_mol": 3206, "total_intensity_km_per_mol": 7582, "highest_polar_longitudinal_frequency_cm-1": 668, "lines": [{"frequency_cm-1": 161, "symmetry": "Eu (⊥ c)", "relative_intensity": 0, "raman_active": false, "kinetic_energy": "Ni 85%"}, {"frequency_cm-1": 172, "symmetry": "A2u (∥ c)", "relative_intensity": 2, "raman_active": false, "kinetic_energy": "Pt 47%, Ni 37%"}, {"frequency_cm-1": 178, "symmetry": "Eu (⊥ c)", "relative_intensity": 4, "raman_active": false, "kinetic_energy": "Ni 54%, Pt 28%"}, {"frequency_cm-1": 194, "symmetry": "A1u", "relative_intensity": null, "raman_active": false, "kinetic_energy": "Mg 94%"}, {"frequency_cm-1": 217, "symmetry": "A1u", "relative_intensity": null, "raman_active": false, "kinetic_energy": "Ni 97%"}, {"frequency_cm-1": 227, "symmetry": "Eu (⊥ c)", "relative_intensity": 1, "raman_active": false, "kinetic_energy": "Ni 43%, Mg 40%"}, {"frequency_cm-1": 253, "symmetry": "A2u (∥ c)", "relative_intensity": 0, "raman_active": false, "kinetic_energy": "Ni 92%"}, {"frequency_cm-1": 255, "symmetry": "Eu (⊥ c)", "relative_intensity": 0, "raman_active": false, "kinetic_energy": "Ni 46%, Mg 46%"}, {"frequency_cm-1": 325, "symmetry": "A1g", "relative_intensity": null, "raman_active": true, "kinetic_energy": "O 100%", "motion": "stretches Mg–O"}, {"frequency_cm-1": 327, "symmetry": "Eu (⊥ c)", "relative_intensity": 3, "raman_active": false, "kinetic_energy": "Mg 78%, Ni 15%"}, {"frequency_cm-1": 328, "symmetry": "Eg", "relative_intensity": null, "raman_active": true, "kinetic_energy": "O 100%", "motion": "stretches Mg–O"}, {"frequency_cm-1": 332, "symmetry": "A2g", "relative_intensity": null, "raman_active": false, "kinetic_energy": "O 100%", "motion": "stretches Mg–O"}, {"frequency_cm-1": 334, "symmetry": "Eg", "relative_intensity": null, "raman_active": true, "kinetic_energy": "O 100%", "motion": "stretches Mg–O"}, {"frequency_cm-1": 348, "symmetry": "Eu (⊥ c)", "relative_intensity": 4, "raman_active": false, "kinetic_energy": "Mg 72%, Ni 17%"}, {"frequency_cm-1": 358, "symmetry": "A2u (∥ c)", "relative_intensity": 2, "raman_active": false, "kinetic_energy": "O 44%, Ni 28%, Mg 26%"}, {"frequency_cm-1": 404, "symmetry": "A2u (∥ c)", "relative_intensity": 67, "raman_active": false, "kinetic_energy": "Mg 57%, O 43%", "motion": "stretches Mg–O"}, {"frequency_cm-1": 405, "symmetry": "Eu (⊥ c)", "relative_intensity": 100, "raman_active": false, "kinetic_energy": "O 74%, Mg 20%", "motion": "stretches Mg–O"}, {"frequency_cm-1": 449, "symmetry": "Eu (⊥ c)", "relative_intensity": 1, "raman_active": false, "kinetic_energy": "O 87%", "motion": "stretches Mg–O"}, {"frequency_cm-1": 456, "symmetry": "A1u", "relative_intensity": null, "raman_active": false, "kinetic_energy": "O 91%", "motion": "stretches Mg–O"}, {"frequency_cm-1": 459, "symmetry": "A2u (∥ c)", "relative_intensity": 0, "raman_active": false, "kinetic_energy": "Mg 88%", "motion": "stretches Mg–O"}, {"frequency_cm-1": 491, "symmetry": "A2u (∥ c)", "relative_intensity": 0, "raman_active": false, "kinetic_energy": "O 95%"}, {"frequency_cm-1": 493, "symmetry": "Eu (⊥ c)", "relative_intensity": 3, "raman_active": false, "kinetic_energy": "O 96%", "motion": "stretches Mg–O"}, {"frequency_cm-1": 537, "symmetry": "A1g", "relative_intensity": null, "raman_active": true, "kinetic_energy": "O 100%", "motion": "stretches Mg–O"}, {"frequency_cm-1": 539, "symmetry": "Eg", "relative_intensity": null, "raman_active": true, "kinetic_energy": "O 100%", "motion": "stretches Mg–O"}, {"frequency_cm-1": 576, "symmetry": "A2u (∥ c)", "relative_intensity": 10, "raman_active": false, "kinetic_energy": "O 80%", "motion": "stretches Pt–O"}, {"frequency_cm-1": 579, "symmetry": "Eg", "relative_intensity": null, "raman_active": true, "kinetic_energy": "O 100%", "motion": "stretches Pt–O"}, {"frequency_cm-1": 584, "symmetry": "Eu (⊥ c)", "relative_intensity": 38, "raman_active": false, "kinetic_energy": "O 82%", "motion": "stretches Pt–O"}, {"frequency_cm-1": 612, "symmetry": "A1g", "relative_intensity": null, "raman_active": true, "kinetic_energy": "O 100%", "motion": "stretches Pt–O"}]}, "ground_state": {"method": "r²SCAN+U", "program": "dft", "energy_above_hull_meV_per_atom": 24, "magnetic_order": "antiferromagnetic"}, "notes_on_the_results": {"notes": ["The Born charges, as means over directions and each element's atoms, are 2.17 for Mg, 2.01 for Ni, 2.20 for Pt and −1.84 for O. A line's dipole needn't follow from the mean Born charges, since their principal values run from 1.43 to 2.89 for Mg and from 1.19 to 2.80 for Ni."]}, "run_times": {"this_property": ["r²SCAN+U finite-difference Γ-point phonons with their ground state (30 atoms, 32 k-points, spin-polarised): 2.0 min on 16 vCPUs (AMD EPYC).", "r²SCAN+U single point with Berry-phase polarisation, 12 runs (30 atoms, 4×4×4 k-mesh, spin-polarised): 11 s to 2.1 min each on 16 vCPUs, summing to 11 min.", "HSE06 single point (30 atoms, 16 k-points, spin-polarised): 45 s on 16 vCPUs (Intel Xeon).", "HSE06 DFPT permittivity and Born charges with their ground state (30 atoms, 16 k-points, further k-points of its own for the field's response, spin-polarised): 3.3 min on 32 vCPUs (Intel Xeon).", "Together these used 5.4 vCPU-hours."]}}